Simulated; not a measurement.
{"formula": "Ti8CuC4", "space_group": "C2/m", "property": "plasma frequency and Fermi velocity", "method": {"name": "r²SCAN", "program": "The DFT code and BoltzTraP2 26.3.1", "known_error": "In our tests on 28 metals, its plasma frequencies missed the measured ones by 13% in the median and were mostly too high, most of all in the magnets Fe and FeSn, at 1.7 and 2.6 times the measured."}, "notes": ["BoltzTraP2 interpolated the bands from 343 irreducible k-points. The sums over the Fermi surface are at 300 K, without spin–orbit coupling. The plasma frequency is Drude's, unscreened. All electrons are taken to have one mean free path λ, which isn't calculated. Correlations that make electrons heavier are left out."], "structure": {"cell": {"a": 14.686, "b": 3.084, "c": 10.095, "beta": 131.61}, "sites": [["Ti", "4i", 0.0424, 0, 0.7286], ["Ti", "4i", 0.3031, 0, 0.9388], ["Ti", "4i", 0.3409, 0, 0.6667], ["Ti", "4i", 0.3614, 0, 0.4046], ["Cu", "2a", 0, 0, 0], ["C", "4i", 0.1489, 0, 0.4644], ["C", "4i", 0.3294, 0, 0.1692]], "relaxed_in": "r²SCAN", "starting_structure": "a calculated one from the Alexandria database"}, "values": {"plasma_frequency_eV": 2.23, "rms_fermi_velocity_1e5_m_per_s": 2.09, "resistivity_times_mean_free_path_1e-16_ohm_m2": 22.8, "lowest_plasma_frequency_eV": 1.82, "highest_plasma_frequency_eV": 2.7, "resistivity_times_mean_free_path_along_best_axis_1e-16_ohm_m2": 16.6, "resistivity_times_mean_free_path_along_worst_axis_1e-16_ohm_m2": 32.5}, "ground_state": {"method": "r²SCAN", "program": "dft", "energy_above_hull_meV_per_atom": 84, "magnetic_order": "none"}, "notes_on_the_results": {"notes": ["The plasma frequency is 2.70 eV along b, 2.09 at 19° from the normal to the ab plane and 1.82 at 19° from a, with a root mean square of 2.23. On their own k-mesh, these sums have 0.58 states per eV and atom at the Fermi level.", "The resistivity times λ is 16.6 × 10⁻¹⁶ Ω m² along b, 24.7 at 18° from c and 32.5 at 18° from the normal to the bc plane, with a harmonic mean of 22.8."]}, "run_times": {"this_property": ["r²SCAN single point with band energies, 3 runs (13 atoms, 300 k-points): from 10 s (bands at 137 k-points) to 24 s (bands at 320 k-points) on 16 vCPUs (AMD EPYC), summing to 46 s.", "BoltzTraP2, band interpolation and Boltzmann transport, 2 runs (13 atoms, 8 bands): 3 s (137 irreducible k-points) and 3 s (343 irreducible k-points) on 4 vCPUs (AMD EPYC).", "Together these used 13 vCPU-minutes."]}}